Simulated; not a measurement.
{"formula": "Ca3WO6", "space_group": "C2/m", "property": "band gap under pressure", "method": {"name": "r²SCAN, from cells of slightly less and more volume with the shape and atoms relaxed, at 0 K", "program": "dft", "known_error": "In our tests of r²SCAN on nine mostly stiff crystals without moments, the gap's dE/d ln V was on average 1.0 eV from the measured one and its dE/dP 7 meV per GPa, though a soft crystal's error per GPa can be many times that."}, "notes": ["The slopes leave out spin–orbit coupling, which can change them.", "The remaining notes are on the crystal's structure and ground state.", "In a wide-gap oxide of Ti, V, Nb, Ta, Mo or W, the gap in r²SCAN is typically 0 to 15% below the measured edge of absorption, by our tests."], "caution": "The crystal's structure or ground state is in some doubt; see the notes after the results.", "values": {"gap_slope_with_pressure_meV_per_GPa": 20.4, "gap_slope_with_log_volume_eV": -2.6, "least_direct_gap_slope_with_log_volume_eV": -2.87, "hydrostatic_bulk_modulus_GPa": 128}, "structure": {"cell": {"a": 9.716, "b": 5.713, "c": 5.663, "beta": 123.69}, "sites": [["Ca", "2a", 0, 0, 0], ["Ca", "4i", 0.2467, 0, 0.7169], ["W", "2d", 0, 0.5, 0.5], ["O", "4i", 0.2813, 0, 0.1568], ["O", "8j", 0.0703, 0.2652, 0.3455]], "relaxed_in": "r²SCAN", "starting_structure": "a calculated one from the Alexandria database"}, "ground_state": {"method": "r²SCAN", "program": "dft", "energy_above_hull_meV_per_atom": 44, "band_gap_eV": 3.55, "band_gap_with_spin_orbit_eV": 3.52, "magnetic_order": "none"}, "notes_on_the_results": {"notes": ["With 2% less and more volume (steps of 0.02 in ln V), and the shape and atoms relaxed, the pressure changes by +2.68 and −2.43 GPa, which is a bulk modulus of 128 GPa. Each 1% of volume changes a by 0.36%, b by 0.37% and c by 0.21%, and the angles too.", "The r²SCAN gap changes by +52 meV when squeezed and by −52 meV when stretched, so dE/d ln V is −2.60 eV and dE/dP is 20.4 meV per GPa.", "The least direct gap changes by +58 meV when squeezed and by −57 meV when stretched, so its dE/d ln V is −2.87 eV and its dE/dP is 22.4 meV per GPa.", "The remaining notes are on the crystal's structure and ground state.", "The crystal lies 44 meV per atom above another structure of this formula, one from the Materials Project in space group R-3.", "Another structure of this formula, a measured one (COD 1563081) in space group P2_1/c, lies 35 meV per atom below the crystal."]}, "run_times": {"this_property": ["r²SCAN relaxation in a fixed cell, 7 runs (10 atoms, 300 k-points): from 8 s (2 steps) to 13 s (4 steps) on 16 vCPUs (AMD EPYC), summing to 75 s.", "r²SCAN single point with band energies, 3 runs (10 atoms, 4×4×4 k-mesh): from 11 s (bands at 63 k-points) to 13 s (bands at 75 k-points) on 4 vCPUs (AMD EPYC), summing to 36 s.", "Together these used 22 vCPU-minutes."]}}